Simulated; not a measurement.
{"material": "monolayer MoSSe (S side down) on Zn(0001)", "family": "contacts to monolayer semiconductors", "design": {"channel": "S-down-MoSSe", "contact": "Zn", "face": null}, "system": "monolayer MoSSe (S side down) on Zn(0001)", "channel": "MoSSe (S side down)", "contact": "Zn", "contact_structure": "hcp", "contact_face": "(0001)", "method": "One unstrained sheet on a slab of the contact, relaxed in r²SCAN+rVV10 by our DFT code, with 0.1 eV of Gaussian smearing, from a structure that the learned potential PET-MAD had chosen and relaxed. The free sheet's HSE06 band edges, with spin–orbit shifts from r²SCAN in VASP, are placed by the electrostatic potential at the sheet's innermost atoms. The values are the cells' weighted mean.", "check_against_measurements": {"summary": "Against published spectra of 18 monolayers on clean conductors (such as those of Bruix et al.), hole barriers were 0.20 eV off (root mean square, and 0.64 at worst), and the change from one channel to another 0.13 eV off, while three monolayer transistors' electron barriers (Xing et al. and Liu et al.) were 0.16 to 0.63 eV under the calculated ones. The change from one contact to another is much less sure: in those spectra it was 0.23 eV off, no better than predicting no change (0.20), and in devices, mostly of thicker flakes that were calculated as one sheet, it was 0.34 eV off against 0.42, a gain that rests on one laboratory's series, with only 5 of 14 large calculated changes measured at half their size or more. One more measured contact gave no result, as its relaxation didn't settle. A later comparison, with one spectrum each of MoSSe, WSSe, PtTe₂, phosphorene, arsenene and PbI₂ (such as that of Sakano et al.), was worse: their hole barriers were 0.38 eV off (0.73 for phosphorene), and a change of channel 0.41 eV, against 0.73 for predicting none. Beyond those, only the dichalcogenides of Mo and W, PtSe₂, InSe and GaSe were compared. The other properties, the metallic compounds and most of the other contacts weren't.", "properties": {"electron barrier": {"bar": "missed, with an error of 0.23 eV in a change of contact in spectra, against 0.20 for predicting no change, though it met the bar in devices and, over all the spectra, for a change of channel", "least_change_taken_as_resolved": "0.45 eV"}, "hole barrier": {"bar": "missed, with an error of 0.23 eV in a change of contact in spectra, against 0.20 for predicting no change, though it met the bar in devices and, over all the spectra, for a change of channel", "least_change_taken_as_resolved": "0.45 eV"}}, "failed": {"a barrier's change between two contacts, against spectra": "an error in a change of 0.23 eV, against a bar of 0.40 and 0.20 for predicting no change, though it beat that against devices"}}, "limits": "This is an ideal, clean and static contact to an undoped sheet, unlike a metal that is evaporated straight onto one. The free sheet's edges are moved rigidly, which leaves out the contact's screening of the gap and the mixing of their states. Barriers read from transistors can be far lower. Only pure Fe, Co and Ni have spin, and no charge density wave is looked for, though a contact's free top layer can relax into one. The sheet can shift one thin slab's work function by up to about 0.3 eV.", "notes": ["its edges are moved with the potential at its middle, so once carriers enter a band that lies on one side, the barriers can be off by about 0.3 eV"], "definitions": "The electron barrier is the sheet's conduction edge less the Fermi level, and the hole barrier the Fermi level less its valence edge. The spacing is between the two facing planes of atoms. The work of separation parts the two without letting either relax.", "free_sheet": {"structure": "Janus 2H", "lattice_A": [3.237, 3.237], "ionisation_energy_eV": 6.376, "electron_affinity_eV": 4.429}, "values": {"electron_barrier_eV": 0.226, "hole_barrier_eV": 1.721, "work_function_of_slab_underside_eV": 4.191, "vacuum_level_change_on_adding_sheet_eV": -0.256, "rigid_work_of_separation_J_per_m2": 0.522, "spacing_between_outer_planes_A": 3.03}, "cells": [{"contact_thickness": "4 planes", "contact_strains": [-0.0151, -0.0151], "area_A2": 108.87, "weight": 0.5, "values": {"electron_barrier_eV": 0.25, "hole_barrier_eV": 1.697, "work_function_of_slab_underside_eV": 4.251, "vacuum_level_change_on_adding_sheet_eV": -0.288, "rigid_work_of_separation_J_per_m2": 0.507, "spacing_between_outer_planes_A": 3.049}, "largest_force_eV_per_A": 0.015, "structure_from_learned_potential": {"cell_A": [[0.0, 11.212, 0.0], [-9.71, -5.606, 0.0], [0.0, 0.0, 27.865]], "symbols": ["Mo", "S", "Se", "Mo", "S", "Se", "Mo", "S", "Se", "Mo", "S", "Se", "Mo", "S", "Se", "Mo", "S", "Se", "Mo", "S", "Se", "Mo", "S", "Se", "Mo", "S", "Se", "Mo", "S", "Se", "Mo", "S", "Se", "Mo", "S", "Se", "Zn", "Zn", "Zn", "Zn", "Zn", "Zn", "Zn", "Zn", "Zn", "Zn", "Zn", "Zn", "Zn", "Zn", "Zn", "Zn", "Zn", "Zn", "Zn", "Zn", "Zn", "Zn", "Zn", "Zn", "Zn", "Zn", "Zn", "Zn", "Zn", "Zn", "Zn", "Zn", "Zn", "Zn", "Zn", "Zn", "Zn", "Zn", "Zn", "Zn", "Zn", "Zn", "Zn", "Zn", "Zn", "Zn", "Zn", "Zn", "Zn", "Zn", "Zn", "Zn", "Zn", "Zn", "Zn", "Zn", "Zn", "Zn", "Zn", "Zn", "Zn", "Zn", "Zn", "Zn", "Zn", "Zn", "Zn", "Zn", "Zn", "Zn", "Zn", "Zn", "Zn", "Zn", "Zn", "Zn"], "positions_A": [[-8.27, -2.442, 19.171], [-8.261, -0.577, 17.649], [-8.275, -0.574, 20.861], [-5.03, -2.445, 19.18], [-5.034, -0.569, 17.668], [-5.032, -0.57, 20.865], [-6.657, 0.367, 19.18], [-6.654, 2.228, 17.648], [-6.654, 2.237, 20.861], [-8.273, 3.166, 19.167], [-8.268, 5.036, 17.641], [-8.27, 5.035, 20.852], [-3.409, 0.37, 19.178], [-3.421, 2.231, 17.645], [-3.414, 2.238, 20.859], [-5.034, 3.168, 19.169], [-5.031, 5.037, 17.638], [-5.031, 5.036, 20.854], [-6.648, 5.967, 19.168], [-6.643, 7.841, 17.649], [-6.652, 7.834, 20.862], [-0.177, 0.366, 19.167], [-0.175, 2.232, 17.639], [-0.18, 2.232, 20.854], [-1.796, 3.167, 19.165], [-1.794, 5.035, 17.638], [-1.796, 5.035, 20.849], [-3.414, 5.97, 19.165], [-3.412, 7.849, 17.646], [-3.409, 7.835, 20.859], [-0.179, 5.97, 19.166], [-0.176, 7.838, 17.639], [-0.178, 7.836, 20.854], [-1.794, 8.774, 19.169], [-1.799, 10.647, 17.646], [-1.792, 10.642, 20.859], [-8.68, -3.225, 14.52], [-6.148, -2.946, 14.796], [-7.673, -0.863, 14.806], [-9.199, 1.195, 14.53], [-5.108, -0.585, 15.021], [-6.637, 1.486, 14.742], [-8.177, 3.544, 14.458], [-2.555, -0.299, 14.708], [-4.076, 1.767, 14.716], [-5.618, 3.827, 14.493], [-7.156, 5.909, 14.468], [-0.002, 0.007, 14.456], [-1.528, 2.068, 14.482], [-3.065, 4.128, 14.457], [-4.611, 6.2, 14.515], [-0.505, 4.443, 14.476], [-2.058, 6.501, 14.46], [-3.592, 8.552, 14.761], [-1.038, 8.86, 14.488], [-8.858, -1.77, 11.998], [-6.303, -1.475, 11.998], [-7.836, 0.59, 11.998], [-9.369, 2.656, 11.998], [-5.281, 0.885, 11.998], [-6.814, 2.951, 11.998], [-8.347, 5.016, 11.998], [-2.726, 1.18, 11.998], [-4.259, 3.246, 11.998], [-5.792, 5.311, 11.998], [-7.325, -3.836, 11.998], [-0.17, 1.475, 11.998], [-1.704, 3.541, 11.998], [-3.237, 5.606, 11.998], [-4.77, 7.671, 11.998], [-0.681, 5.901, 11.998], [-2.215, 7.966, 11.998], [-3.748, -1.18, 11.998], [-1.192, 10.327, 11.998], [-8.688, -3.246, 9.508], [-6.133, -2.951, 9.508], [-7.666, -0.885, 9.508], [-9.199, 1.18, 9.508], [-5.11, -0.59, 9.508], [-6.644, 1.475, 9.508], [-8.177, 3.541, 9.508], [-2.555, -0.295, 9.508], [-4.088, 1.77, 9.508], [-5.622, 3.836, 9.508], [-7.155, 5.901, 9.508], [0.0, 0.0, 9.508], [-1.533, 2.065, 9.508], [-3.066, 4.131, 9.508], [-4.6, 6.196, 9.508], [-0.511, 4.426, 9.508], [-2.044, 6.491, 9.508], [-3.577, 8.557, 9.508], [-1.022, 8.852, 9.508], [-8.858, -1.77, 7.0], [-6.303, -1.475, 7.0], [-7.836, 0.59, 7.0], [-9.369, 2.656, 7.0], [-5.281, 0.885, 7.0], [-6.814, 2.951, 7.0], [-8.347, 5.016, 7.0], [-2.726, 1.18, 7.0], [-4.259, 3.246, 7.0], [-5.792, 5.311, 7.0], [-7.325, -3.836, 7.0], [-0.17, 1.475, 7.0], [-1.704, 3.541, 7.0], [-3.237, 5.606, 7.0], [-4.77, 7.671, 7.0], [-0.681, 5.901, 7.0], [-2.215, 7.966, 7.0], [-3.748, -1.18, 7.0], [-1.192, 10.327, 7.0]]}, "structure_after_dft": {"cell_A": [[0.0, 11.212, 0.0], [-9.71, -5.606, 0.0], [0.0, 0.0, 27.865]], "symbols": ["Mo", "S", "Se", "Mo", "S", "Se", "Mo", "S", "Se", "Mo", "S", "Se", "Mo", "S", "Se", "Mo", "S", "Se", "Mo", "S", "Se", "Mo", "S", "Se", "Mo", "S", "Se", "Mo", "S", "Se", "Mo", "S", "Se", "Mo", "S", "Se", "Zn", "Zn", "Zn", "Zn", "Zn", "Zn", "Zn", "Zn", "Zn", "Zn", "Zn", "Zn", "Zn", "Zn", "Zn", "Zn", "Zn", "Zn", "Zn", "Zn", "Zn", "Zn", "Zn", "Zn", "Zn", "Zn", "Zn", "Zn", "Zn", "Zn", "Zn", "Zn", "Zn", "Zn", "Zn", "Zn", "Zn", "Zn", "Zn", "Zn", "Zn", "Zn", "Zn", "Zn", "Zn", "Zn", "Zn", "Zn", "Zn", "Zn", "Zn", "Zn", "Zn", "Zn", "Zn", "Zn", "Zn", "Zn", "Zn", "Zn", "Zn", "Zn", "Zn", "Zn", "Zn", "Zn", "Zn", "Zn", "Zn", "Zn", "Zn", "Zn", "Zn", "Zn", "Zn", "Zn"], "positions_A": [[-8.257, -2.436, 19.09], [-8.251, -0.572, 17.563], [-8.263, -0.569, 20.786], [-5.02, -2.436, 19.098], [-5.024, -0.565, 17.574], [-5.023, -0.564, 20.79], [-6.644, 0.368, 19.097], [-6.643, 2.229, 17.565], [-6.644, 2.24, 20.786], [-8.26, 3.17, 19.087], [-8.259, 5.04, 17.561], [-8.26, 5.04, 20.78], [-3.404, 0.372, 19.096], [-3.411, 2.234, 17.564], [-3.405, 2.242, 20.786], [-5.025, 3.17, 19.09], [-5.021, 5.041, 17.561], [-5.022, 5.041, 20.781], [-6.639, 5.975, 19.087], [-6.631, 7.848, 17.565], [-6.641, 7.84, 20.786], [-0.169, 0.369, 19.087], [-0.167, 2.238, 17.562], [-0.169, 2.237, 20.781], [-1.788, 3.172, 19.088], [-1.786, 5.04, 17.56], [-1.786, 5.04, 20.78], [-3.404, 5.976, 19.088], [-3.405, 7.852, 17.565], [-3.4, 7.842, 20.787], [-0.167, 5.973, 19.087], [-0.169, 7.843, 17.561], [-0.167, 7.841, 20.781], [-1.787, 8.78, 19.091], [-1.793, 10.65, 17.565], [-1.784, 10.648, 20.786], [-8.686, -3.24, 14.437], [-6.144, -2.954, 14.676], [-7.673, -0.878, 14.677], [-9.199, 1.183, 14.44], [-5.108, -0.588, 14.91], [-6.64, 1.473, 14.563], [-8.178, 3.541, 14.426], [-2.558, -0.299, 14.548], [-4.086, 1.764, 14.551], [-5.622, 3.831, 14.432], [-7.156, 5.901, 14.424], [-0.001, 0.0, 14.423], [-1.53, 2.064, 14.453], [-3.068, 4.128, 14.441], [-4.607, 6.194, 14.471], [-0.512, 4.429, 14.443], [-2.05, 6.493, 14.438], [-3.587, 8.555, 14.591], [-1.027, 8.852, 14.44], [-8.858, -1.77, 11.99], [-6.303, -1.475, 11.99], [-7.836, 0.59, 11.99], [-9.369, 2.656, 11.99], [-5.281, 0.885, 11.99], [-6.814, 2.951, 11.99], [-8.347, 5.016, 11.99], [-2.726, 1.18, 11.99], [-4.259, 3.246, 11.99], [-5.792, 5.311, 11.99], [-7.325, -3.836, 11.99], [-0.17, 1.475, 11.99], [-1.704, 3.541, 11.99], [-3.237, 5.606, 11.99], [-4.77, 7.671, 11.99], [-0.681, 5.901, 11.99], [-2.215, 7.966, 11.99], [-3.748, -1.18, 11.99], [-1.192, 10.327, 11.99], [-8.688, -3.246, 9.609], [-6.133, -2.951, 9.609], [-7.666, -0.885, 9.609], [-9.199, 1.18, 9.609], [-5.11, -0.59, 9.609], [-6.644, 1.475, 9.609], [-8.177, 3.541, 9.609], [-2.555, -0.295, 9.609], [-4.088, 1.77, 9.609], [-5.622, 3.836, 9.609], [-7.155, 5.901, 9.609], [0.0, 0.0, 9.609], [-1.533, 2.065, 9.609], [-3.066, 4.131, 9.609], [-4.6, 6.196, 9.609], [-0.511, 4.426, 9.609], [-2.044, 6.491, 9.609], [-3.577, 8.557, 9.609], [-1.022, 8.852, 9.609], [-8.858, -1.77, 7.148], [-6.303, -1.475, 7.148], [-7.836, 0.59, 7.148], [-9.369, 2.656, 7.148], [-5.281, 0.885, 7.148], [-6.814, 2.951, 7.148], [-8.347, 5.016, 7.148], [-2.726, 1.18, 7.148], [-4.259, 3.246, 7.148], [-5.792, 5.311, 7.148], [-7.325, -3.836, 7.148], [-0.17, 1.475, 7.148], [-1.704, 3.541, 7.148], [-3.237, 5.606, 7.148], [-4.77, 7.671, 7.148], [-0.681, 5.901, 7.148], [-2.215, 7.966, 7.148], [-3.748, -1.18, 7.148], [-1.192, 10.327, 7.148]]}}, {"contact_thickness": "5 planes", "contact_strains": [-0.0151, -0.0151], "area_A2": 108.87, "weight": 0.5, "values": {"electron_barrier_eV": 0.202, "hole_barrier_eV": 1.746, "work_function_of_slab_underside_eV": 4.131, "vacuum_level_change_on_adding_sheet_eV": -0.224, "rigid_work_of_separation_J_per_m2": 0.538, "spacing_between_outer_planes_A": 3.012}, "largest_force_eV_per_A": 0.013, "structure_from_learned_potential": {"cell_A": [[0.0, 11.212, 0.0], [-9.71, -5.606, 0.0], [0.0, 0.0, 30.429]], "symbols": ["Mo", "S", "Se", "Mo", "S", "Se", "Mo", "S", "Se", "Mo", "S", "Se", "Mo", "S", "Se", "Mo", "S", "Se", "Mo", "S", "Se", "Mo", "S", "Se", "Mo", "S", "Se", "Mo", "S", "Se", "Mo", "S", "Se", "Mo", "S", "Se", "Zn", "Zn", "Zn", "Zn", "Zn", "Zn", "Zn", "Zn", "Zn", "Zn", "Zn", "Zn", "Zn", "Zn", "Zn", "Zn", "Zn", "Zn", "Zn", "Zn", "Zn", "Zn", "Zn", "Zn", "Zn", "Zn", "Zn", "Zn", "Zn", "Zn", "Zn", "Zn", "Zn", "Zn", "Zn", "Zn", "Zn", "Zn", "Zn", "Zn", "Zn", "Zn", "Zn", "Zn", "Zn", "Zn", "Zn", "Zn", "Zn", "Zn", "Zn", "Zn", "Zn", "Zn", "Zn", "Zn", "Zn", "Zn", "Zn", "Zn", "Zn", "Zn", "Zn", "Zn", "Zn", "Zn", "Zn", "Zn", "Zn", "Zn", "Zn", "Zn", "Zn", "Zn", "Zn", "Zn", "Zn", "Zn", "Zn", "Zn", "Zn", "Zn", "Zn", "Zn", "Zn", "Zn", "Zn", "Zn", "Zn", "Zn", "Zn", "Zn", "Zn", "Zn", "Zn"], "positions_A": [[-8.27, -2.446, 21.733], [-8.26, -0.579, 20.21], [-8.275, -0.576, 23.422], [-5.03, -2.446, 21.742], [-5.033, -0.571, 20.231], [-5.032, -0.572, 23.429], [-6.656, 0.364, 21.743], [-6.653, 2.225, 20.21], [-6.653, 2.235, 23.423], [-8.273, 3.164, 21.73], [-8.268, 5.034, 20.202], [-8.269, 5.033, 23.414], [-3.41, 0.367, 21.741], [-3.422, 2.228, 20.207], [-3.414, 2.236, 23.421], [-5.035, 3.167, 21.731], [-5.031, 5.035, 20.2], [-5.03, 5.035, 23.416], [-6.648, 5.965, 21.729], [-6.642, 7.839, 20.211], [-6.652, 7.832, 23.423], [-0.177, 0.364, 21.729], [-0.176, 2.229, 20.2], [-0.18, 2.23, 23.416], [-1.796, 3.164, 21.726], [-1.794, 5.033, 20.199], [-1.796, 5.033, 23.41], [-3.414, 5.967, 21.726], [-3.411, 7.848, 20.208], [-3.408, 7.833, 23.422], [-0.179, 5.968, 21.727], [-0.175, 7.836, 20.2], [-0.177, 7.834, 23.416], [-1.792, 8.772, 21.731], [-1.799, 10.645, 20.208], [-1.791, 10.64, 23.422], [-8.676, -3.223, 17.076], [-6.15, -2.95, 17.39], [-7.675, -0.862, 17.402], [-9.198, 1.196, 17.105], [-5.108, -0.587, 17.562], [-6.636, 1.488, 17.329], [-8.176, 3.544, 17.045], [-2.551, -0.3, 17.299], [-4.072, 1.768, 17.313], [-5.615, 3.824, 17.061], [-7.154, 5.908, 17.049], [0.0, 0.007, 17.043], [-1.525, 2.067, 17.071], [-3.062, 4.127, 17.051], [-4.611, 6.198, 17.101], [-0.504, 4.444, 17.063], [-2.058, 6.5, 17.05], [-3.591, 8.548, 17.352], [-1.039, 8.859, 17.06], [-8.858, -1.77, 14.567], [-6.303, -1.475, 14.567], [-7.836, 0.59, 14.567], [-9.369, 2.656, 14.567], [-5.281, 0.885, 14.567], [-6.814, 2.951, 14.567], [-8.347, 5.016, 14.567], [-2.726, 1.18, 14.567], [-4.259, 3.246, 14.567], [-5.792, 5.311, 14.567], [-7.325, -3.836, 14.567], [-0.17, 1.475, 14.567], [-1.704, 3.541, 14.567], [-3.237, 5.606, 14.567], [-4.77, 7.671, 14.567], [-0.681, 5.901, 14.567], [-2.215, 7.966, 14.567], [-3.748, -1.18, 14.567], [-1.192, 10.327, 14.567], [-8.688, -3.246, 12.035], [-6.133, -2.951, 12.035], [-7.666, -0.885, 12.035], [-9.199, 1.18, 12.035], [-5.11, -0.59, 12.035], [-6.644, 1.475, 12.035], [-8.177, 3.541, 12.035], [-2.555, -0.295, 12.035], [-4.088, 1.77, 12.035], [-5.622, 3.836, 12.035], [-7.155, 5.901, 12.035], [0.0, 0.0, 12.035], [-1.533, 2.065, 12.035], [-3.066, 4.131, 12.035], [-4.6, 6.196, 12.035], [-0.511, 4.426, 12.035], [-2.044, 6.491, 12.035], [-3.577, 8.557, 12.035], [-1.022, 8.852, 12.035], [-8.858, -1.77, 9.521], [-6.303, -1.475, 9.521], [-7.836, 0.59, 9.521], [-9.369, 2.656, 9.521], [-5.281, 0.885, 9.521], [-6.814, 2.951, 9.521], [-8.347, 5.016, 9.521], [-2.726, 1.18, 9.521], [-4.259, 3.246, 9.521], [-5.792, 5.311, 9.521], [-7.325, -3.836, 9.521], [-0.17, 1.475, 9.521], [-1.704, 3.541, 9.521], [-3.237, 5.606, 9.521], [-4.77, 7.671, 9.521], [-0.681, 5.901, 9.521], [-2.215, 7.966, 9.521], [-3.748, -1.18, 9.521], [-1.192, 10.327, 9.521], [-8.688, -3.246, 7.0], [-6.133, -2.951, 7.0], [-7.666, -0.885, 7.0], [-9.199, 1.18, 7.0], [-5.11, -0.59, 7.0], [-6.644, 1.475, 7.0], [-8.177, 3.541, 7.0], [-2.555, -0.295, 7.0], [-4.088, 1.77, 7.0], [-5.622, 3.836, 7.0], [-7.155, 5.901, 7.0], [0.0, 0.0, 7.0], [-1.533, 2.065, 7.0], [-3.066, 4.131, 7.0], [-4.6, 6.196, 7.0], [-0.511, 4.426, 7.0], [-2.044, 6.491, 7.0], [-3.577, 8.557, 7.0], [-1.022, 8.852, 7.0]]}, "structure_after_dft": {"cell_A": [[0.0, 11.212, 0.0], [-9.71, -5.606, 0.0], [0.0, 0.0, 30.429]], "symbols": ["Mo", "S", "Se", "Mo", "S", "Se", "Mo", "S", "Se", "Mo", "S", "Se", "Mo", "S", "Se", "Mo", "S", "Se", "Mo", "S", "Se", "Mo", "S", "Se", "Mo", "S", "Se", "Mo", "S", "Se", "Mo", "S", "Se", "Mo", "S", "Se", "Zn", "Zn", "Zn", "Zn", "Zn", "Zn", "Zn", "Zn", "Zn", "Zn", "Zn", "Zn", "Zn", "Zn", "Zn", "Zn", "Zn", "Zn", "Zn", "Zn", "Zn", "Zn", "Zn", "Zn", "Zn", "Zn", "Zn", "Zn", "Zn", "Zn", "Zn", "Zn", "Zn", "Zn", "Zn", "Zn", "Zn", "Zn", "Zn", "Zn", "Zn", "Zn", "Zn", "Zn", "Zn", "Zn", "Zn", "Zn", "Zn", "Zn", "Zn", "Zn", "Zn", "Zn", "Zn", "Zn", "Zn", "Zn", "Zn", "Zn", "Zn", "Zn", "Zn", "Zn", "Zn", "Zn", "Zn", "Zn", "Zn", "Zn", "Zn", "Zn", "Zn", "Zn", "Zn", "Zn", "Zn", "Zn", "Zn", "Zn", "Zn", "Zn", "Zn", "Zn", "Zn", "Zn", "Zn", "Zn", "Zn", "Zn", "Zn", "Zn", "Zn", "Zn", "Zn"], "positions_A": [[-8.26, -2.441, 21.556], [-8.254, -0.577, 20.03], [-8.267, -0.574, 23.252], [-5.024, -2.44, 21.564], [-5.028, -0.57, 20.042], [-5.026, -0.57, 23.258], [-6.647, 0.362, 21.564], [-6.646, 2.222, 20.03], [-6.648, 2.236, 23.252], [-8.264, 3.165, 21.552], [-8.262, 5.036, 20.025], [-8.263, 5.035, 23.244], [-3.409, 0.366, 21.562], [-3.416, 2.228, 20.029], [-3.409, 2.238, 23.251], [-5.028, 3.165, 21.555], [-5.025, 5.036, 20.026], [-5.025, 5.037, 23.246], [-6.643, 5.97, 21.552], [-6.634, 7.844, 20.031], [-6.645, 7.834, 23.253], [-0.172, 0.365, 21.551], [-0.17, 2.233, 20.027], [-0.174, 2.232, 23.246], [-1.791, 3.167, 21.552], [-1.789, 5.035, 20.024], [-1.79, 5.035, 23.245], [-3.407, 5.972, 21.552], [-3.409, 7.848, 20.03], [-3.403, 7.836, 23.252], [-0.171, 5.967, 21.552], [-0.172, 7.837, 20.026], [-0.17, 7.836, 23.245], [-1.79, 8.775, 21.555], [-1.798, 10.646, 20.03], [-1.786, 10.643, 23.251], [-8.686, -3.239, 16.948], [-6.143, -2.952, 17.155], [-7.672, -0.875, 17.158], [-9.197, 1.188, 16.958], [-5.107, -0.587, 17.365], [-6.639, 1.482, 17.088], [-8.176, 3.543, 16.929], [-2.552, -0.299, 17.067], [-4.08, 1.769, 17.072], [-5.619, 3.834, 16.939], [-7.157, 5.903, 16.933], [0.001, 0.001, 16.928], [-1.53, 2.064, 16.942], [-3.065, 4.13, 16.944], [-4.605, 6.197, 16.961], [-0.51, 4.431, 16.949], [-2.048, 6.494, 16.945], [-3.583, 8.553, 17.103], [-1.025, 8.853, 16.942], [-8.858, -1.77, 14.5], [-6.303, -1.475, 14.5], [-7.836, 0.59, 14.5], [-9.369, 2.656, 14.5], [-5.281, 0.885, 14.5], [-6.814, 2.951, 14.5], [-8.347, 5.016, 14.5], [-2.726, 1.18, 14.5], [-4.259, 3.246, 14.5], [-5.792, 5.311, 14.5], [-7.325, -3.836, 14.5], [-0.17, 1.475, 14.5], [-1.704, 3.541, 14.5], [-3.237, 5.606, 14.5], [-4.77, 7.671, 14.5], [-0.681, 5.901, 14.5], [-2.215, 7.966, 14.5], [-3.748, -1.18, 14.5], [-1.192, 10.327, 14.5], [-8.688, -3.246, 12.112], [-6.133, -2.951, 12.112], [-7.666, -0.885, 12.112], [-9.199, 1.18, 12.112], [-5.11, -0.59, 12.112], [-6.644, 1.475, 12.112], [-8.177, 3.541, 12.112], [-2.555, -0.295, 12.112], [-4.088, 1.77, 12.112], [-5.622, 3.836, 12.112], [-7.155, 5.901, 12.112], [0.0, 0.0, 12.112], [-1.533, 2.065, 12.112], [-3.066, 4.131, 12.112], [-4.6, 6.196, 12.112], [-0.511, 4.426, 12.112], [-2.044, 6.491, 12.112], [-3.577, 8.557, 12.112], [-1.022, 8.852, 12.112], [-8.858, -1.77, 9.735], [-6.303, -1.475, 9.735], [-7.836, 0.59, 9.735], [-9.369, 2.656, 9.735], [-5.281, 0.885, 9.735], [-6.814, 2.951, 9.735], [-8.347, 5.016, 9.735], [-2.726, 1.18, 9.735], [-4.259, 3.246, 9.735], [-5.792, 5.311, 9.735], [-7.325, -3.836, 9.735], [-0.17, 1.475, 9.735], [-1.704, 3.541, 9.735], [-3.237, 5.606, 9.735], [-4.77, 7.671, 9.735], [-0.681, 5.901, 9.735], [-2.215, 7.966, 9.735], [-3.748, -1.18, 9.735], [-1.192, 10.327, 9.735], [-8.688, -3.246, 7.274], [-6.133, -2.951, 7.274], [-7.666, -0.885, 7.274], [-9.199, 1.18, 7.274], [-5.11, -0.59, 7.274], [-6.644, 1.475, 7.274], [-8.177, 3.541, 7.274], [-2.555, -0.295, 7.274], [-4.088, 1.77, 7.274], [-5.622, 3.836, 7.274], [-7.155, 5.901, 7.274], [0.0, 0.0, 7.274], [-1.533, 2.065, 7.274], [-3.066, 4.131, 7.274], [-4.6, 6.196, 7.274], [-0.511, 4.426, 7.274], [-2.044, 6.491, 7.274], [-3.577, 8.557, 7.274], [-1.022, 8.852, 7.274]]}}], "notes_on_the_results": {"notes": ["the sheet is polar, so its ionisation energy and affinity are those of the side that faces the contact; on the free sheet's far side the vacuum level differs from that side's by −0.74 eV, in r²SCAN", "in the slab's own method the sheet's conduction edge lies at +0.07 eV from the Fermi level, so with 0.1 eV of smearing electrons enter that band and hold the Fermi level there; the electron barrier uses HSE06's edge with its spin–orbit shift, which lies at +0.16 eV from that one"]}, "run_times": ["starting structure from the learned potential PET-MAD, 2 runs (112 to 131 atoms): 54 to 80 s each on 16 vCPUs (AMD EPYC).", "r²SCAN+rVV10 relaxation in our DFT code, 2 runs (112 to 131 atoms): 600 to 1,092 s each on 60 vCPUs (AMD EPYC).", "r²SCAN+rVV10 single point in our DFT code, 2 runs (112 to 131 atoms): 284 to 310 s each on 60 vCPUs (AMD EPYC, Intel Xeon).", "r²SCAN+rVV10 single points on the whole and its two parts in our DFT code, 2 runs (112 to 131 atoms): 255 to 318 s each on 60 vCPUs (AMD EPYC)."]}